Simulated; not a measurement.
{"kind": "the pinning of a ferroelectric domain wall by a point defect", "material": "Hf₀.₅Zr₀.₅O₂ (ordered, in planes that alternate along c)", "phase": "the polar orthorhombic phase (Pca2₁), with its long axis a, its polar and spacer layers of oxygen stacked along b, and its polar axis c. Its non-polar parent is taken as the cubic fluorite", "condition": "on its own relaxed lattice", "wall": "180° wall on (010), with the tetragonal pattern reversed and the polar layers in register, which is locally Pbca", "domains": "B is A under the operation (a,b,−c) about a cation's site of the cubic fluorite. The tetragonal pattern is the oxygen columns' alternating shift along a.", "route": "As the wall moves, the threefold oxygens pass through the cations' plane, into the next tetrahedron along c. A layer that is half switched shears towards the monoclinic phase, and isn't counted as a form of this wall.", "defect": "Ta in place of Hf, with a charge of +1", "site": "at (0, 0, 0) of the non-polar parent's cell", "method": "Plane-wave PAW DFT at 0 K, with no applied field and no zero-point energy, in our DFT code, whose builds are named with the runs below. The main method is r²SCAN+rVV10, on whose forces the structures were relaxed. The periodic cell has 168 sites and two walls, and is 35 Å long. Its vectors are held at the clean cell's, midway through a step. The defect repeats every 7.3 Å along the wall, one to 53 Å², and every energy is for that area. A uniform background balances its charge, with no correction. Its images make a charged sheet, whose field can attract a wall that is more polarisable than a domain. One wall was put at 4 places, 5.0 Å apart. At each, the defect began on its own site, wherever the switching had carried that, and its diffusion wasn't searched. Deep in a domain the defect lies 11.3 Å or more from either wall. Each time DFT relaxed it, the learned potential PET-MAD then relaxed 11 shaken copies, and DFT tried the lowest other forms that it found, and those from the wall's other places, if any. PET-MAD also relaxed up to 10 starts each time with one nearby oxygen moved by about 1 Å. DFT tried up to three low forms from those, and any like forms from the other places, short of a hop, which lowered none of the structures. A wall's stated distance leaves out any slide or lean of under a fifth of a step. At its lowest place, the host's moves and any empty site count from a clean cell whose wall lies only about there, which can shift them by 0.1 Å or more. A climbing elastic band joins each place to the next. It began on the clean wall's path, and on another too where PET-MAD found a lower one from other orders of the moving rows. The values in r²SCAN, PBEsol, LDA and HSE06 are single points on the main method's structures, stretched to each one's own lattice, which tend to agree better than separate relaxations would. Our DFT code's energies are on a shifted 2×2×1 k-mesh, at a cutoff of 540 eV (510 in HSE06). Its search for lower electronic states was on for each of those points, which were closed shells, without spin.", "numerical_checks": "For 55 cases in AlN, GaN and ZnO, a cell of 1.5 or 2 times the area, with longer columns, changed 54 bindings by 0.012 eV on average (7% of their mean size, and 0.15 eV at most, though some under 0.04 eV rose by half or more), and one by 0.22 eV, or 46% (GaN's N vacancy with a charge of +3, which took another form in the wider cell). But the barrier through the defect, less the clean wall's, fell in 46 of the 47 that have one, on average by about 100% of its mean size, and in nine enough to change its sign. For three defects in PbTiO₃, at 2.25 times the area, those two changes were 27% and 87%. For six at HfO₂'s Pbca wall, at twice the area, they were 7% and 104%, and for a charged vacancy the second changed sign. At another of HfO₂'s (010) walls three bindings fell by 8 to 38%, most for a charged vacancy that had held the wall partway through a step. So barriers, and such bindings, hold only for the cell that is named. Other walls of fluorites, and the niobates, hadn't been compared so. In 16 cases VASP's bindings on the same structures differed by 4% on average. Three times as many shaken copies changed none of 15 defects in AlN, HfO₂ and PbTiO₃ by over 1 meV, but shakes can miss a lower form altogether. Only fluorites can have had such starts, and the method says if they did. ", "series": ["The 180° wall on (010), with the tetragonal pattern reversed and the polar layers in register, which is locally Pbca, moving so that the threefold oxygens pass through the cations' plane, into the next tetrahedron along c, in Hf₀.₅Zr₀.₅O₂ (ordered, in planes that alternate along c), on its own relaxed lattice, with a defect at (0, 0, 0) of the non-polar parent's cell, in a supercell of 168 sites, changing the defect", "The 180° wall on (010), with the tetragonal pattern reversed and the polar layers in register, which is locally Pbca, moving so that the threefold oxygens pass through the cations' plane, into the next tetrahedron along c, with Ta in place of a cation, with a charge of +1, at (0, 0, 0) of the non-polar parent's cell, in a supercell of 168 sites, changing the crystal"], "lab_check": "No measured wall energy, barrier or binding energy was found for HfO₂ or ZrO₂, so these values are unchecked. Of the first twelve 180° walls calculated in Hf₀.₅Zr₀.₅O₂, the main method's lowest is the one that is locally Pbca, which is the one that has been imaged (PMC8814215). That is a weak test, since earlier calculations agree. A preprint's line scans find more La at two of HfO₂'s walls than in the domains (arXiv:2603.15041), and our mark, set beforehand, was that La paired with a vacancy binds by over 0.05 eV at more than half of the walls. It does so at four of the six that were calculated, one of them by only 0.07 eV, and the other two give no binding, since the vacancy hops. That too is weak, as it tests only a sign, and our rule for telling a hop was settled after those runs.", "frame": "The wall lies in the xy plane, with the domain A above it and B below, and a step moves it upwards, so that B grows. From the non-polar parent, A's cations are shifted against its anions towards +x, and B's towards −x, and at a 90° wall both towards +z as well. A row is a line of atoms along x.", "meanings": "The binding energy is how far the lowest of the wall's places lies below the defect deep in the domain that it prefers. It's about zero or negative for a defect that repels the wall. The highest climb is the largest rise from any place to a later one as the wall passes, where steps beyond those calculated are taken to have the clean barrier.", "binding_energy_eV": {"r²SCAN+rVV10": -0.004, "r²SCAN": -0.005, "PBEsol": -0.005, "LDA": -0.004, "HSE06": -0.006}, "energy_deep_in_B_less_that_deep_in_A_eV": {"r²SCAN+rVV10": 0.0, "r²SCAN": 0.001, "PBEsol": 0.0, "LDA": 0.001, "HSE06": 0.002}, "clean_wall's_barrier_eV": {"r²SCAN+rVV10": 0.743, "r²SCAN": 0.774, "PBEsol": 0.729, "LDA": 0.766, "HSE06": 0.849}, "barrier_of_the_step_through_the_defect_upwards_and_downwards_eV": {"r²SCAN+rVV10": [0.838, 0.844], "r²SCAN": [0.862, 0.859], "PBEsol": [0.826, 0.834], "LDA": [0.877, 0.893], "HSE06": [0.943, 0.934]}, "highest_climb_to_pass_the_defect_upwards_and_downwards_eV": {"r²SCAN+rVV10": [0.875, 0.874], "r²SCAN": [0.903, 0.902], "PBEsol": [0.862, 0.861], "LDA": [0.908, 0.908], "HSE06": [0.986, 0.984]}, "agreement": "Every method puts the defect's binding energy to the wall within 0.02 of zero. The methods agree on the sign of the barrier of the step through the defect, as the mean of its two directions, less the clean wall's, and span 27% of the largest value. The methods agree on the sign of the highest climb to pass the defect, in the harder direction, less the clean wall's barrier, and span 9% of the largest value.", "as_the_wall_passes": {"states": ["defect deep in A", "wall 8.8 Å below the defect", "top of band 1", "wall 3.8 Å below the defect", "top of band 2", "wall 1.2 Å above the defect", "top of band 3", "wall 6.3 Å above the defect", "defect deep in B"], "energies_eV": {"r²SCAN+rVV10": [0.0, 0.004, 0.845, 0.037, 0.875, 0.031, 0.858, 0.008, 0.0], "r²SCAN": [0.0, 0.005, 0.883, 0.04, 0.902, 0.043, 0.903, 0.01, 0.001], "PBEsol": [0.0, 0.005, 0.832, 0.035, 0.862, 0.028, 0.842, 0.008, 0.0], "LDA": [0.0, 0.004, 0.864, 0.031, 0.908, 0.015, 0.867, 0.006, 0.001], "HSE06": [0.0, 0.006, 0.964, 0.042, 0.985, 0.051, 0.986, 0.011, 0.002]}}, "in_r²SCAN+rVV10": {"clean_wall_energy_mJ_per_m2": -31, "single_domain": {"lattice_Å": {"a": 5.251, "b": 5.039, "c": 5.063}, "change_of_polarisation_as_the_wall_passes_by_Berry_phases_µC_per_cm2": 134.4}, "deep_in_A": {"Ta in place of Hf": {"distances_to_the_nearest_counter_ions_Å": [1.92, 2.03, 2.03, 2.05, 2.05, 2.18, 2.19, 3.31], "Bader_charge": 3.04}, "furthest_move_of_a_host_atom": "O, by 0.13 Å"}, "deep_in_B": {"Ta in place of Hf": {"distances_to_the_nearest_counter_ions_Å": [1.92, 2.03, 2.03, 2.05, 2.05, 2.18, 2.19, 3.31], "Bader_charge": 3.04}, "furthest_move_of_a_host_atom": "O, by 0.13 Å"}, "at_the_lowest_of_the_wall's_places": {"Ta in place of Hf": {"distances_to_the_nearest_counter_ions_Å": [1.92, 2.03, 2.03, 2.05, 2.05, 2.18, 2.19, 3.31], "Bader_charge": 3.04}, "furthest_move_of_a_host_atom": "O, by 0.13 Å"}}, "from_the_last_filled_level_to_the_first_empty_one_on_the_k-mesh_deep_in_A_deep_in_B_and_at_the_lowest_place_eV": {"about": "The charged sheet bends the bands across this cell, which can narrow these by 1 eV or more, and in a squat cell its images can widen them. So they're neither the crystal's gap nor a lone defect's level.", "r²SCAN+rVV10": [4.04, 4.04, 4.04], "HSE06": [5.12, 5.12, 5.12], "with_the_walls_and_no_defect": {"r²SCAN+rVV10": 4.6, "HSE06": 5.72}}, "structure_in_r²SCAN+rVV10": {"about": "The atoms within 3.9 Å of the defect at the lowest of the wall's places, in Å from it.", "atoms": ["Ta 0.000 0.000 0.000", "O 0.635 -0.861 -1.595", "O 1.221 0.983 1.293", "O -1.233 -1.326 0.923", "O 0.627 1.697 -0.970", "O -1.751 0.473 -0.962", "O 1.224 -1.546 0.925", "O -1.234 1.229 1.333", "O -1.845 -2.143 -1.726", "Zr 2.518 2.296 -0.026", "Zr -2.527 2.300 -0.009", "O 3.236 0.505 -0.992", "Zr -2.535 -0.320 2.364", "Zr 2.535 -0.328 2.366", "O 0.706 -0.886 3.329", "Hf 0.006 -2.622 2.352", "Hf -0.007 2.636 2.357", "Zr -2.531 -0.339 -2.706", "Zr 2.553 -0.325 -2.714", "O 0.724 -3.527 -1.026", "Hf -0.006 2.623 -2.716", "Hf -0.010 -2.655 -2.708", "Zr 2.536 -2.951 -0.009", "Zr -2.545 -2.955 -0.026"]}, "run_times": ["r²SCAN+rVV10 relaxation of the unit cell in our DFT code, with starts or steps proposed by the learned potential PET-MAD, and its Berry phases (12 atoms): 55 s on 8 vCPUs (AMD EPYC).", "r²SCAN+rVV10 relaxations and elastic bands of a clean wall in our DFT code, with starts or steps proposed by the learned potential PET-MAD (84 atoms): 2,424 s on 8 vCPUs (AMD EPYC).", "r²SCAN+rVV10 single points in our DFT code, with a search for lower electronic states (84 atoms): 437 s on 8 vCPUs (AMD EPYC).", "r²SCAN+rVV10 relaxations and elastic bands of the clean wall in the defect's cell, in our DFT code, with starts or steps proposed by the learned potential PET-MAD (168 atoms): 2,375 s on 16 vCPUs (AMD EPYC).", "r²SCAN+rVV10 relaxations of the defect with the wall at one place, in our DFT code, with starts or steps proposed by the learned potential PET-MAD, 6 runs (168 atoms): 227 to 445 s each on 16 vCPUs (AMD EPYC, AMD EPYC 9755, Intel Xeon, Intel Xeon 6975P-C, Intel Xeon Platinum 8259CL).", "r²SCAN+rVV10 relaxations in our DFT code, where the defect's forms at the wall's places differed, from each other's: 27 s on 16 vCPUs (Intel Xeon).", "a search by the learned potential PET-MAD for forms of the defect with one anion moved far, and r²SCAN+rVV10 relaxations in our DFT code of any low ones, 6 runs: 95 to 132 s each on 16 vCPUs (AMD EPYC, Intel Xeon, Intel Xeon Platinum 8259CL).", "r²SCAN+rVV10 elastic bands of one step of the wall, in our DFT code, with starts or steps proposed by the learned potential PET-MAD, 3 runs (168 atoms): 1,288 to 1,362 s each on 16 vCPUs (AMD EPYC, Intel Xeon, Intel Xeon 6975P-C).", "r²SCAN+rVV10 single points in our DFT code, with a search for lower electronic states, 2 runs (168 atoms): 890 to 2,350 s each on 16 vCPUs (AMD EPYC, Intel Xeon).", "r²SCAN relaxation of the unit cell in our DFT code, with starts or steps proposed by the learned potential PET-MAD, and its Berry phases (12 atoms): 61 s on 8 vCPUs (AMD EPYC).", "r²SCAN single points in our DFT code, with a search for lower electronic states, 2 runs (168 atoms): 510 to 2,451 s each on 16 vCPUs (AMD EPYC, Intel Xeon Platinum 8488C).", "PBEsol relaxation of the unit cell in our DFT code, with starts or steps proposed by the learned potential PET-MAD, and its Berry phases (12 atoms): 62 s on 8 vCPUs (AMD EPYC).", "PBEsol single points in our DFT code, with a search for lower electronic states, 2 runs (168 atoms): 117 to 337 s each on 16 vCPUs (AMD EPYC).", "LDA relaxation of the unit cell in our DFT code, with starts or steps proposed by the learned potential PET-MAD, and its Berry phases (12 atoms): 55 s on 8 vCPUs (AMD EPYC).", "LDA single points in our DFT code, with a search for lower electronic states, 2 runs (168 atoms): 130 to 511 s each on 16 vCPUs (AMD EPYC, Intel Xeon).", "HSE06 relaxation of the unit cell in our DFT code, with starts or steps proposed by the learned potential PET-MAD (12 atoms): 60 s on 8 vCPUs (AMD EPYC).", "HSE06 single points in our DFT code, with a search for lower electronic states (168 atoms): 93 s on one H200.", "HSE06 single points in our DFT code, with a search for lower electronic states (168 atoms): 8,037 s on 16 vCPUs (AMD EPYC)."]}